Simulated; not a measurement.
{"formula": "SrPt4Ag", "space_group": "F-43m", "property": "surface energy and work function", "of": {"face": "(1 0 0)", "termination": "half a plane of Ag, with 2 Pt at 0.96 Å beneath it as cut"}, "method": {"name": "r²SCAN on a slab", "program": "dft", "known_error": "In our r²SCAN tests, work functions were 0.2 eV too low on average and up to 0.7 (37 faces of 16 crystals), and five elements' mean surface energies within 21% of measurement; compounds' are untested."}, "notes": ["The surface stress is rough: in our test on one face of a metal, it went from 0.8 to 1.9 N/m with the mesh and the thickness.", "The cut leaves half of one plane on each side, and a face that ends in a whole plane can have very different values.", "The cut breaks 20.6 Pt–Ag (3.16 Å), 13.7 Pt–Pt (2.70 Å), 13.7 Sr–Pt (3.16 Å) and 6.9 Sr–Ag (3.30 Å) bonds per nm², for the two new faces together.", "The slab is bare and stoichiometric. A learned potential (PET-OMat) chose its cut and starting positions, from which r²SCAN relaxed it. A reconstruction may have been missed, and no other thickness was tried.", "The values leave out spin–orbit coupling."], "values": {"surface_energy_J_per_m2": 1.4, "work_function_eV": 4.59, "tensile_surface_stress_averaged_over_directions_N_per_m": 1.0, "outer_atoms_move_out_from_slab_middle_A": {"Ag": -0.4}}, "structure": {"cell": {"a": 7.628}, "sites": [["Sr", "4a", 0, 0, 0], ["Pt", "16e", 0.6246, 0.6246, 0.6246], ["Ag", "4c", 0.25, 0.25, 0.25]], "relaxed_in": "r²SCAN", "starting_structure": "a calculated one from the Alexandria database", "slab": {"atoms": 48, "thickness_A": 15.3, "surface_cell": {"a": 7.63, "b": 7.63, "gamma": 90.0}}}, "ground_state": {"method": "r²SCAN", "program": "dft", "energy_above_hull_meV_per_atom": 20, "magnetic_order": "none"}, "notes_on_the_results": {"notes": ["Another cut of this face gives 1.45 J/m², as the mean of its two sides."]}, "run_times": {"this_property": ["The learned potential PET-OMat, first guess at the structure, which DFT may not use (6 atoms): 17 s on 4 vCPUs (AMD EPYC).", "The learned potential PET-OMat, screening and relaxations of candidate slabs, 3 runs (at most 112 atoms): from 43 s (1 face) to 3.0 min (7 faces) on 16 vCPUs, summing to 4.5 min.", "r²SCAN relaxation in a fixed cell, 6 runs (cell with vacuum): from 15 s (24 atoms, 49 k-points, 4 steps) to 94 s (48 atoms, 28 k-points, 5 steps) on 16 vCPUs (AMD EPYC), summing to 4.5 min.", "r²SCAN single point, 8 runs: from 18 s (24 atoms, 121 k-points, cell with vacuum) to 1.7 min (48 atoms, 66 k-points, cell with vacuum) on 16 vCPUs (AMD EPYC), summing to 7.3 min.", "r²SCAN single point, 3 runs (6 atoms): from 93 s (1,815 k-points) to 3.4 min (2,200 k-points) on 4 vCPUs (Intel Xeon), summing to 6.7 min.", "Together these used 4.8 vCPU-hours.", "These runs were for 6 cuts of its faces together."]}}